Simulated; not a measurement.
{"formula": "La6Au2In", "space_group": "Immm", "property": "Mössbauer parameters", "of": {"nucleus": "197Au"}, "method": {"name": "r²SCAN", "program": "dft", "known_error": "Those of linear gold(I) were 11 to 38% too small, and those of square-planar gold(III) up to 1.9 mm/s off, most of all where the measured one is near zero."}, "notes": ["Spin–orbit coupling is left out, which can move the gradients at and beside Au and In. In our tests it moved some heavy elements' by next to nothing, and Bi's in Bi₂Se₃ by over half.", "The line was fitted to shifts from −1.47 to +2.45 mm/s, so one outside that range may be further off."], "values": {"sites": {"Au1": {"isomer_shift_mm_per_s": null, "quadrupole_splitting_mm_per_s": -0.77, "Vzz_1e21_V_per_m2": -6.82, "asymmetry": 0.59, "Vzz_axis": "along a"}, "Au2": {"isomer_shift_mm_per_s": null, "quadrupole_splitting_mm_per_s": -3.56, "Vzz_1e21_V_per_m2": -32.4, "asymmetry": 0.47, "Vzz_axis": "along b"}}}, "structure": {"cell": {"a": 9.791, "b": 10.659, "c": 11.331}, "sites": [["La", "8l", 0, 0.3086, 0.2365], ["La", "8m", 0.1953, 0, 0.1685], ["La", "8n", 0.2882, 0.321, 0], ["Au", "4g", 0, 0.1663, 0], ["Au", "4i", 0, 0, 0.3705], ["In", "2b", 0, 0.5, 0.5], ["In", "2d", 0.5, 0, 0.5]], "relaxed_in": "r²SCAN", "starting_structure": "a calculated one from the Alexandria database"}, "ground_state": {"method": "r²SCAN", "program": "dft", "energy_above_hull_meV_per_atom": 55, "magnetic_order": "none"}, "notes_on_the_results": {"notes": ["The parameters are for atoms at rest. Velocities are for the γ ray of 77.3 keV. The splitting has the sign of eQVzz, for the ground level's tabulated quadrupole moment Q of +547 mb (Stone, IAEA, INDC(NDS)-0833, 2021). A site's number counts its element's sites in the structure's order.", "At Au1 the isomer shift comes out as +7.21 mm/s.", "At Au2 the isomer shift comes out as +7.46 mm/s.", "By Löwdin's projections in the DFT code, Au1's d orbitals hold 9.53 electrons, and dxy + dx²−y² − (dxz + dyz)/2 − dz² is +0.01, with z along the axis of Vzz; Au2's d orbitals hold 9.51 electrons, and dxy + dx²−y² − (dxz + dyz)/2 − dz² is −0.02, with z along the axis of Vzz. These counts move charge from anions to cations, so they compare only between sites with like neighbours, and to about 0.03 electron. A positive imbalance makes Vzz more positive, but uneven p orbitals, which aren't counted, often outweigh it.", "The isomer shift is against a source in Pt, from the density at the nucleus by a straight line that is fitted to the measured shifts of 12 sites. It misses those by nearly a fifth of their range, so the shift isn't given as a value."]}, "run_times": {"this_property": ["r²SCAN single point with electric field gradients (18 atoms, 7×7×7 k-mesh): 4.4 min on 4 vCPUs (Intel Xeon).", "r²SCAN single point with electric field gradients on a coarser k-mesh as a check (18 atoms, 192 k-points): 1.8 min on 4 vCPUs (Intel Xeon).", "r²SCAN single point (18 atoms, 192 k-points): 54 s on 16 vCPUs (Intel Xeon).", "Together these used 39 vCPU-minutes."]}}